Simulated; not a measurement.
{"formula": "PdCu5", "space_group": "C2/m", "property": "plasma frequency and Fermi velocity", "method": {"name": "r²SCAN", "program": "The DFT code and BoltzTraP2 26.3.1", "known_error": "In our tests on 28 metals, its plasma frequencies missed the measured ones by 13% in the median and were mostly too high, most of all in the magnets Fe and FeSn, at 1.7 and 2.6 times the measured."}, "notes": ["BoltzTraP2 interpolated the bands from 853 irreducible k-points. The sums over the Fermi surface are at 300 K, without spin–orbit coupling. The plasma frequency is Drude's, unscreened. All electrons are taken to have one mean free path λ, which isn't calculated. Correlations that make electrons heavier are left out."], "values": {"plasma_frequency_eV": 7.12, "rms_fermi_velocity_1e5_m_per_s": 8.93, "resistivity_times_mean_free_path_1e-16_ohm_m2": 8.95, "lowest_plasma_frequency_eV": 6.75, "highest_plasma_frequency_eV": 7.8, "resistivity_times_mean_free_path_along_best_axis_1e-16_ohm_m2": 7.79, "resistivity_times_mean_free_path_along_worst_axis_1e-16_ohm_m2": 9.78}, "structure": {"cell": {"a": 8.109, "b": 3.639, "c": 5.169, "beta": 108.13}, "sites": [["Pd", "2a", 0, 0, 0], ["Cu", "2c", 0, 0, 0.5], ["Cu", "4i", 0.3286, 0, 0.6596], ["Cu", "4i", 0.3345, 0, 0.1747]], "relaxed_in": "r²SCAN", "starting_structure": "a calculated one from the Alexandria database"}, "ground_state": {"method": "r²SCAN", "program": "dft", "energy_above_hull_meV_per_atom": 6, "magnetic_order": "none"}, "notes_on_the_results": {"notes": ["The plasma frequency is 7.80 eV at 3° from [10−1], 6.76 at 24° from the normal to the ab plane and 6.75 along b, with a root mean square of 7.12. On their own k-mesh, these sums have 0.29 states per eV and atom at the Fermi level.", "The resistivity times λ is 7.79 × 10⁻¹⁶ Ω m² along [10−1], 9.58 at 25° from [101] and 9.78 along b, with a harmonic mean of 8.95."]}, "run_times": {"this_property": ["r²SCAN single point with band energies (6 atoms, 672 k-points, bands at 262 k-points): 23 s on 4 vCPUs (AMD EPYC).", "r²SCAN single point with band energies, 2 runs (6 atoms, 672 k-points): 13 s (bands at 853 k-points) and 13 s (bands at 320 k-points) on 16 vCPUs (AMD EPYC).", "BoltzTraP2, band interpolation and Boltzmann transport, 2 runs (6 atoms, 3 bands): 10 s (262 irreducible k-points) and 13 s (853 irreducible k-points) on 4 vCPUs (AMD EPYC).", "Together these used 10 vCPU-minutes."]}}